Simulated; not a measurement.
{"formula": "CaNi2F6", "space_group": "P-31m", "property": "lattice thermal conductivity", "of": {"temperature_K": 600}, "method": {"name": "the phonons' Boltzmann equation with three-phonon, four-phonon and isotope scattering but none by spins, and wave-like tunnelling between branches, on forces from r²SCAN+U", "program": "The DFT code, phono3py 4.13 and FourPhonon 1.3, with our own scripts for the force constants", "known_error": "In our tests near 300 K, some in PBEsol, crystals that were too anharmonic for this method or had imaginary modes came out at 0.3 to 4 times the measured value."}, "notes": ["The crystal is taken as perfectly ordered, and any mixing of its elements on one kind of site, as in a solid solution, would usually lower the conductivity, and greatly if their masses differ widely.", "The forces are those of the ferromagnetic state that was calculated, at 0 K. Heat that the spins carry is left out, and so is their scattering of phonons. That scattering would lower the lattice's part, above all where the spins are disordered. In our test at 300 K, MnF₂, MnO and MnTe, and NiO and Fe₂O₃ with a U, came out at 0.7 to 1.4 times their measured conductivities, but Cr₂O₃ at 3.4 times.", "Wavevectors q are in the reciprocal axes of the conventional cell.", "The remaining notes are on the crystal's structure and ground state.", "In our tests on five chlorides and bromides, the gap in r²SCAN with a U was up to 1.5 eV too narrow. We have tested no fluoride, whose gap may be several eV too narrow.", "r²SCAN+U can choose the wrong magnetic order, or give one to a crystal that really has none."], "caution": "Some of these results are doubtful; see the notes after them.", "structure": {"cell": {"a": 5.188, "c": 4.902}, "sites": [["Ca", "1a", 0, 0, 0], ["Ni", "2d", "1/3", "2/3", 0.5], ["F", "6k", 0.3525, 0, 0.2765]], "relaxed_in": "r²SCAN+U (U = 2.4 eV on Ni)", "starting_structure": "a calculated one from the Alexandria database"}, "values": {"conductivity_W_per_m_K": null}, "ground_state": {"method": "r²SCAN+U", "program": "dft", "energy_above_hull_meV_per_atom": 15, "magnetic_order": "ferromagnetic", "kind_of_order_is_decided_in_this_method": false}, "notes_on_the_results": {"notes": ["The conductivity isn't settled, since in displacements as large as thermal motion's at 600 K the cubic forces are 30.1% of the harmonic ones, and we trust force constants of the lattice at rest only up to 30%. Its phonons' widths are on average 4.3% of their frequencies. The fitted force constants give no imaginary phonon.", "The solution itself came to 3.78 W/(m K), as a mean over directions. That and the figures below may be far off, and count as no values. In our tests, crystals that were too anharmonic mostly came out at 0.4 to 0.9 times their measured conductivities, but CuI at 4 times. The force constants were fitted to the forces in 100 randomly displaced supercells, with Born charges found by perturbation theory with PBEsol+U, on the crystal as relaxed in that, with a U of 6.2 eV on Ni.", "By direction, the solution came to 4.28 W/(m K) in the plane of a and b, and 2.79 along c.", "The heat capacity is 3.13 MJ/(m³ K). In displacements as large as classical thermal motion's, the cubic forces are 30% of the harmonic ones. The strongest bonds set that figure, which says little of a loosely held atom. Over all the modes, most of which carry little heat, the phonons' widths are on average 4.3% of their frequencies. Four-phonon collisions make 15% of the scattering of those that carry the heat.", "Half of the heat is carried by phonons below 75 cm⁻¹, and nine tenths below 214, in a spectrum that reaches 518. Half is carried by free paths of over 8.2 nm, in modes that hold 1.7% of the heat capacity. Half is carried by phonons that are faster than 2.6 km/s, and half by those that live longer than 2.8 ps. These medians follow whichever modes still carry the heat, so more scattering can raise them.", "By frequency, in steps of 50 cm⁻¹ from zero, the shares of the heat are 32, 29, 17, 10, 6 and 4%, with 3% above 300. By branch, counted from the lowest at each wavevector, the first 6 carry 22, 20, 24, 7, 4 and 2%, and the other 21 together 21%.", "These are the 8 modes with the largest shares of the heat on this mesh of 1,331 wavevectors, each with its number of equivalent wavevectors, its frequency, speed and lifetime, and their joint share: branch 3 at q = (1/11, 0, 0), ×6, 40 cm⁻¹, 5.8 km/s, 19 ps, 6.1%; branch 1 at q = (1/11, 0, 1/11), ×12, 22 cm⁻¹, 2.6 km/s, 38 ps, 4.1%; branch 2 at q = (1/11, 0, 1/11), ×12, 28 cm⁻¹, 3.5 km/s, 15 ps, 2.9%; branch 3 at q = (1/11, 0, 1/11), ×12, 53 cm⁻¹, 5.5 km/s, 6.0 ps, 2.9%; branch 1 at q = (1/11, 0, 0), ×6, 18 cm⁻¹, 2.6 km/s, 42 ps, 2.6%; branch 2 at q = (1/11, 0, 0), ×6, 24 cm⁻¹, 3.5 km/s, 20 ps, 2.3%; branch 3 at q = (0, 0, 1/11), ×2, 30 cm⁻¹, 4.8 km/s, 24 ps, 1.7%; branch 3 at q = (1/11, 1/11, 0), ×6, 69 cm⁻¹, 5.8 km/s, 6.1 ps, 1.4%. The modes nearest Γ also stand for the longer waves that the mesh misses, so their shares, and those of the lowest frequencies, depend on the mesh.", "It would be 16% higher without four-phonon scattering, the same with one isotope of each element, and the same by relaxation times, which treat every collision as resisting the flow. Tunnelling between modes gives 14% of it, or 0.55 W/(m K), which is left out of the shares of the heat above. Our own correction for the longest sound waves, which phono3py's mesh samples poorly, gives 9% of the conductivity. In grains of 100 nm, whose walls scatter every phonon, it is 3.17 W/(m K), or 84% as much. That includes 0.55 W/(m K) of tunnelling, which was calculated again with the walls' scattering added to the modes' widths. Of the heat in those grains, tunnelling aside, half is carried below 91 cm⁻¹ and nine tenths below 228, and the lowest three branches carry 60%. With tunnelling, the conductivity within such a grain is 3.59 W/(m K) along a, 3.59 along b and 2.35 along c. Tunnelling isn't calculated again for the mean values without four-phonon scattering and with one isotope of each element, but is held at 0.55 W/(m K).", "By the fitted force constants, the lowest optical mode at Γ is 136 cm⁻¹, with 75% of its kinetic energy on F and 25% on Ca; and the lowest mode of the waves that double the cell, at L, is 65 cm⁻¹, moving the atoms mostly perpendicular to c, with 41% of its kinetic energy on Ni, 35% on F and 24% on Ca. A mode can be low because its atoms are heavy, so these shares needn't show which atom is held most loosely.", "At 600 K its phonons are strongly damped. Heat then also shifts their frequencies, which is left out, and can change the value by a third or more.", "A separate calculation of its harmonic spectrum, by frozen waves, found no imaginary mode at its own wavevectors.", "The remaining notes are on the crystal's structure and ground state.", "The magnetic order is undecided, since the lowest states are too close to rank with confidence.", "The gap depends on the order: in r²SCAN+U and on the same k-points, another state, with opposed spins and no net moment, has a gap that is 0.09 eV wider."]}, "run_times": {"this_property": ["Drawing of randomly displaced supercells: 2 s on 4 vCPUs (AMD EPYC).", "r²SCAN+U single point, 70 runs (spin-polarised): from 11 s (36 atoms, 9 k-points) to 25 s (45 atoms, 16 k-points) on 16 vCPUs (AMD EPYC), summing to 18 min.", "r²SCAN+U single point, 34 runs (spin-polarised): from 15 s (27 atoms, 9 k-points) to 37 s (36 atoms, 2×2×2 k-mesh) on 4 vCPUs (AMD EPYC), summing to 14 min.", "PBEsol+U single point, 2 runs (9 atoms, spin-polarised): 7 s (96 k-points) and 15 s (392 k-points) on 4 vCPUs (AMD EPYC).", "PBEsol+U relaxation (9 atoms, 96 k-points, spin-polarised, 4 steps): 10 s on 4 vCPUs (AMD EPYC).", "PBEsol+U single point with band energies, 3 runs (9 atoms, 392 k-points, spin-polarised): from 15 s (bands at 12 k-points) to 21 s (bands at 84 k-points) on 4 vCPUs (AMD EPYC), summing to 54 s.", "PBEsol+U DFPT permittivity and Born charges with their ground state (9 atoms, 96 k-points, further k-points of its own for the field's response, spin-polarised): 37 s on 4 vCPUs (AMD EPYC).", "phono3py and FourPhonon, phonon Boltzmann transport with three-phonon scattering and randomly sampled four-phonon processes, after a fit of force constants to given forces (9 atoms, 1,331 three-phonon q-points): 4.8 min on 16 vCPUs (Intel Xeon).", "Together these used 7.0 vCPU-hours."]}}